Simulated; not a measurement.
{"material": "amorphous SiO₂/largely crystalline HfO₂ with an oxide layer of 75% Zr and 25% Hg", "family": "dipole layers between amorphous silica and largely crystalline hafnia", "design": {"dopant": "Zr", "codopant": "Hg", "share": 25}, "added_cations_1e14_per_cm2": {"Hg": 1.81, "Zr": 5.44}, "method": "Learned potentials made this structure. NEP89 quenched the two films, and PET-MAD relaxed them, and then, with every mass set to 25 u, melted the middle of the stack at 5000 K, held it at 3200 K for 4.5 ps, cooled it to 1400 K in 9 ps and then to 100 K, and relaxed it. r²SCAN at 500 eV (PAW, Γ point, dipole correction) then relaxed it for up to 12 steps, towards 0.12 eV/Å. Atoms tagged 0 stayed where the potentials put them, and those tagged 2 moved as one body. The undoped stacks' and crystalline oxides' values were calculated beforehand in the DFT code, with the same PAW files. A threshold shift is the vacuum step of a blank, which is the same stack with a layer of HfO₂, less this stack's.", "check_against_measurements": "This method missed its check: for six elements, differences between mean shifts were 0.32 V off, where 0.25 was allowed and predicting no change gives 0.44. That supports a large change's direction, and not its size. The other quantities are unchecked. No measured shift was compared for Hg. No measured shift was compared for Zr.", "limits": "There is no silicon channel, gate metal or fixed charge, and the layer was put at the interface by hand. The potentials have no explicit long-range electrostatics. PET-MAD's energies favour large dipoles more than r²SCAN's do, so it probably exaggerates differences between layers. The slab's free faces can set its gap. The melt's height is fixed by an assumed volume for each oxide, which the added thickness mostly repeats.", "note": "This is one small glass. Its step scatters from glass to glass by 0.6 to 1.2 V, depending on the layer, so only the mean of many is a prediction. A state's shares are as the DFT code divides it among the atoms, and another division would give other shares.", "zero_of_the_shifts": "The blank only adds HfO₂ to HfO₂, which should shift nothing, yet its vacuum step lies 0.26 ± 0.05 V from that of the stack with no layer, for an unknown cause. So the zero of these shifts is unsure by about that much, and those from the blank were mostly more negative than the measured ones.", "threshold_shift_of_all_cells_V": {"mean": -0.465, "standard_error": 0.078, "cells": 104, "mean_from_the_stack_with_no_layer": -0.166}, "left_out_of_the_mean_because": "the gap was under 0.2 eV", "r2SCAN": {"vacuum_step_hafnia_less_silica_eV": -0.155, "slab_gap_eV": 0.13, "highest_filled_state_shares": {"O": 0.92, "Si": 0.0, "Hf": 0.06, "Zr": 0.0, "Hg": 0.02}, "lowest_empty_state_shares": {"O": 0.49, "Si": 0.0, "Hf": 0.02, "Zr": 0.03, "Hg": 0.46}, "threshold_shift_V": -1.26, "largest_force_left_eV_per_angstrom": 1.398, "dopants": {"Hg": {"effective_coordination_number": 2.97, "oxygen_bond_angstrom": 2.237, "share_of_its_oxygens_on_Si": 0.17, "share_of_its_oxygens_on_Hf": 0.83}, "Zr": {"effective_coordination_number": 5.08, "oxygen_bond_angstrom": 2.061, "share_of_its_oxygens_on_Si": 0.17, "share_of_its_oxygens_on_Hf": 0.75}}, "Si_O_Si_bridges": 44, "oxygens_on_one_Si": 8, "O_O_bonds": 0}, "structure_from_the_learned_potentials": {"cell_angstrom": [10.5, 10.5, 29.0], "elements": "O O O O O Si Si O Si Si Si O Si Si O O O Si O Si Si O O Si Si Si O O O O O Si O O O O O O O O Si O O O Si O O O O O O O O Si O O O Si Si O Si Si Si O Si O Si O O O O O Hf O O O Hf O Hf O O O O O O O Hf O O O Hf Hf O O O O Hf O O O O O O Hf Hf O Hf O Hf O O Hf O O Hf Hf O O Hf O Hf O Hf O Hf O Hf O O Hf O Hf O O Hf O O O O O O O Hf Hf O Zr O O O Zr O Zr O Zr O O O Hg Zr O O O Hg Zr O O", "tags": "1010110000001111001011010011000100110011101000010101110010110100101101102112222212121122122122212121111111122221112221122112111222121212212112111111111111111111111111", "positions_angstrom": [[9.75, 7.31, 10.512], [6.463, 9.793, 5.18], [8.592, 5.688, 12.382], [7.145, 3.904, 5.56], [5.465, 5.393, 12.339], [9.271, 0.781, 8.917], [5.062, 9.721, 6.018], [4.737, 3.018, 6.104], [2.286, 0.317, 6.097], [1.471, 7.931, 7.366], [6.609, 5.971, 8.453], [3.157, 4.156, 7.834], [2.117, 5.658, 11.639], [9.622, 5.822, 11.19], [1.19, 8.161, 8.949], [5.055, 2.212, 16.36], [5.326, 6.929, 8.078], [5.747, 4.28, 6.295], [2.412, 7.129, 12.218], [3.699, 2.698, 7.293], [0.131, 8.621, 10.092], [4.793, 3.069, 11.145], [3.79, 0.089, 5.461], [4.532, 4.079, 12.431], [8.681, 3.822, 6.128], [6.807, 9.943, 8.447], [9.75, 9.909, 9.632], [4.771, 8.413, 10.989], [4.597, 8.189, 5.908], [6.177, 4.528, 7.846], [0.676, 4.201, 8.472], [4.013, 2.086, 10.093], [8.748, 3.639, 7.748], [8.982, 10.395, 5.24], [0.545, 5.342, 11.813], [6.654, 6.391, 10.032], [1.889, 9.407, 6.809], [8.011, 6.479, 7.732], [9.737, 2.161, 9.658], [7.63, 0.802, 8.848], [2.17, 4.166, 9.12], [4.516, 2.015, 8.512], [2.963, 4.543, 12.419], [9.978, 0.842, 7.457], [9.97, 1.032, 5.841], [5.452, 10.163, 7.557], [8.366, 7.775, 5.417], [2.506, 2.776, 9.942], [2.732, 6.909, 7.114], [0.944, 9.139, 11.376], [0.962, 0.732, 5.233], [4.036, 9.077, 15.907], [4.109, 0.57, 10.666], [1.908, 8.636, 12.567], [9.45, 2.54, 5.481], [2.49, 1.681, 6.971], [7.077, 7.918, 12.125], [7.912, 9.303, 5.758], [10.176, 8.989, 14.695], [6.818, 9.028, 9.732], [9.066, 6.73, 6.472], [6.286, 7.859, 10.709], [4.341, 6.862, 6.769], [4.889, 5.607, 5.864], [4.49, 9.87, 11.733], [9.337, 5.275, 5.79], [9.731, 3.664, 9.016], [1.127, 8.701, 13.976], [0.046, 7.358, 6.802], [2.444, 5.469, 10.041], [9.171, 4.733, 10.068], [7.828, 9.237, 7.392], [9.562, 9.346, 22.28], [1.633, 7.506, 17.763], [4.764, 5.817, 16.325], [0.174, 0.596, 22.001], [6.893, 7.595, 23.371], [5.742, 2.346, 23.811], [4.302, 2.344, 22.291], [2.934, 9.337, 23.753], [9.336, 9.346, 20.079], [0.49, 5.846, 23.817], [9.339, 5.965, 20.164], [5.742, 5.849, 23.811], [1.595, 5.859, 19.836], [9.303, 2.272, 20.175], [6.894, 4.096, 23.377], [2.932, 5.84, 23.765], [3.903, 9.361, 20.23], [0.175, 4.094, 22.004], [9.559, 2.346, 22.283], [2.799, 7.675, 19.672], [2.897, 0.594, 21.806], [5.422, 4.094, 21.995], [2.933, 2.336, 23.77], [6.868, 0.075, 15.336], [9.56, 5.846, 22.279], [4.053, 2.389, 20.162], [0.49, 2.343, 23.82], [7.553, 5.227, 15.063], [6.781, 2.278, 19.977], [1.532, 2.424, 19.87], [9.181, 0.588, 18.18], [5.325, 2.363, 18.527], [5.405, 5.774, 18.395], [2.35, 5.567, 15.545], [0.039, 9.476, 18.231], [5.424, 7.592, 21.985], [4.305, 5.842, 22.29], [2.9, 7.582, 21.805], [8.181, 2.35, 23.749], [7.902, 7.604, 19.612], [3.974, 4.038, 18.084], [4.112, 5.755, 20.129], [1.642, 7.591, 23.39], [1.64, 4.091, 23.396], [8.15, 4.096, 21.792], [1.485, 9.248, 19.694], [8.272, 6.673, 16.168], [8.15, 0.6, 21.791], [6.891, 0.596, 23.374], [6.791, 5.855, 19.965], [2.654, 0.527, 19.651], [8.181, 9.346, 23.741], [2.678, 4.099, 19.663], [10.421, 9.564, 16.172], [7.782, 0.437, 19.664], [2.897, 4.084, 21.812], [0.491, 9.344, 23.818], [4.307, 9.342, 22.283], [9.175, 9.932, 13.774], [1.642, 0.592, 23.392], [6.767, 7.733, 14.711], [0.178, 7.596, 21.996], [7.858, 4.059, 19.736], [5.742, 9.346, 23.804], [8.182, 5.85, 23.744], [4.177, 7.46, 18.212], [8.152, 7.594, 21.789], [6.976, 6.987, 17.723], [6.805, 9.211, 19.758], [5.42, 0.596, 21.989], [10.476, 2.303, 18.488], [7.225, 9.384, 13.715], [10.091, 2.548, 16.329], [6.979, 6.113, 13.401], [9.382, 7.643, 18.076], [6.477, 0.688, 18.0], [9.331, 7.622, 14.768], [0.881, 4.149, 15.907], [10.021, 5.647, 16.459], [4.055, 3.895, 15.719], [6.517, 4.031, 18.152], [0.051, 5.891, 18.491], [5.765, 10.262, 12.634], [1.272, 4.101, 17.901], [9.34, 4.123, 18.452], [8.11, 2.552, 13.033], [3.259, 7.279, 16.417], [1.21, 0.662, 18.152], [2.375, 2.932, 15.493], [3.921, 0.734, 18.132], [8.51, 1.324, 15.813], [5.116, 0.154, 16.539], [3.184, 9.615, 12.653], [4.808, 3.476, 13.888]]}, "structure_after_r2SCAN": {"cell_angstrom": [10.5, 10.5, 29.0], "elements": "O O O O O Si Si O Si Si Si O Si Si O O O Si O Si Si O O Si Si Si O O O O O Si O O O O O O O O Si O O O Si O O O O O O O O Si O O O Si Si O Si Si Si O Si O Si O O O O O Hf O O O Hf O Hf O O O O O O O Hf O O O Hf Hf O O O O Hf O O O O O O Hf Hf O Hf O Hf O O Hf O O Hf Hf O O Hf O Hf O Hf O Hf O Hf O O Hf O Hf O O Hf O O O O O O O Hf Hf O Zr O O O Zr O Zr O Zr O O O Hg Zr O O O Hg Zr O O", "tags": "1010110000001111001011010011000100110011101000010101110010110100101101102112222212121122122122212121111111122221112221122112111222121212212112111111111111111111111111", "positions_angstrom": [[9.693, 7.305, 10.486], [6.463, 9.793, 5.18], [8.651, 5.628, 12.394], [7.145, 3.904, 5.56], [5.506, 5.094, 12.453], [9.278, 0.778, 8.918], [5.062, 9.721, 6.018], [4.737, 3.018, 6.104], [2.286, 0.317, 6.097], [1.471, 7.931, 7.366], [6.609, 5.971, 8.453], [3.157, 4.156, 7.834], [2.124, 5.591, 11.645], [9.615, 5.809, 11.139], [1.184, 8.144, 8.955], [4.949, 1.802, 16.408], [5.326, 6.929, 8.078], [5.747, 4.28, 6.295], [2.445, 7.033, 12.274], [3.699, 2.698, 7.293], [0.113, 8.592, 10.084], [4.744, 2.922, 11.182], [3.79, 0.089, 5.461], [4.458, 3.875, 12.478], [8.681, 3.822, 6.128], [6.807, 9.943, 8.447], [9.768, 9.911, 9.644], [4.686, 8.414, 10.896], [4.597, 8.189, 5.908], [6.177, 4.528, 7.846], [0.676, 4.201, 8.472], [3.951, 2.01, 10.07], [8.748, 3.639, 7.748], [8.982, 10.395, 5.24], [0.547, 5.32, 11.721], [6.611, 6.405, 10.034], [1.889, 9.407, 6.809], [8.011, 6.479, 7.732], [9.757, 2.155, 9.652], [7.638, 0.809, 8.812], [2.171, 4.145, 9.112], [4.516, 2.015, 8.512], [2.944, 4.459, 12.462], [9.978, 0.842, 7.457], [9.97, 1.032, 5.841], [5.452, 10.163, 7.557], [8.366, 7.775, 5.417], [2.469, 2.74, 9.924], [2.732, 6.909, 7.114], [0.895, 9.02, 11.418], [0.962, 0.732, 5.233], [3.996, 8.492, 16.048], [3.964, 0.504, 10.666], [1.833, 8.505, 12.624], [9.45, 2.54, 5.481], [2.49, 1.681, 6.971], [6.887, 7.785, 12.17], [7.912, 9.303, 5.758], [10.096, 8.51, 14.846], [6.859, 9.083, 9.788], [9.066, 6.73, 6.472], [6.219, 7.878, 10.674], [4.341, 6.862, 6.769], [4.889, 5.607, 5.864], [4.373, 9.816, 11.731], [9.337, 5.275, 5.79], [9.728, 3.655, 9.013], [1.007, 8.422, 14.017], [0.046, 7.358, 6.802], [2.52, 5.415, 10.063], [9.13, 4.733, 10.038], [7.828, 9.237, 7.392], [9.409, 8.756, 22.432], [1.437, 7.13, 17.929], [4.581, 5.323, 16.423], [0.022, 0.007, 22.152], [6.741, 7.006, 23.523], [5.589, 1.756, 23.962], [4.15, 1.754, 22.442], [2.781, 8.748, 23.904], [9.232, 8.691, 20.202], [0.337, 5.257, 23.968], [9.141, 5.373, 20.295], [5.59, 5.26, 23.962], [1.42, 5.297, 19.919], [9.126, 1.612, 20.333], [6.742, 3.507, 23.528], [2.78, 5.251, 23.916], [3.762, 8.802, 20.342], [0.023, 3.505, 22.155], [9.406, 1.757, 22.435], [2.614, 7.143, 19.854], [2.744, 0.005, 21.957], [5.27, 3.504, 22.146], [2.781, 1.747, 23.921], [6.628, -0.326, 15.487], [9.408, 5.257, 22.431], [3.916, 1.837, 20.291], [0.338, 1.754, 23.972], [7.383, 4.84, 14.986], [6.605, 1.745, 20.116], [1.4, 1.847, 20.059], [9.003, -0.022, 18.32], [5.189, 1.859, 18.674], [5.264, 5.249, 18.515], [2.089, 5.03, 15.838], [-0.022, 8.829, 18.394], [5.271, 7.003, 22.137], [4.152, 5.253, 22.442], [2.747, 6.992, 21.956], [8.028, 1.76, 23.9], [7.76, 7.042, 19.742], [3.815, 3.512, 18.183], [3.944, 5.159, 20.273], [1.49, 7.002, 23.541], [1.488, 3.502, 23.548], [7.997, 3.506, 21.943], [1.328, 8.694, 19.964], [8.188, 6.165, 16.291], [7.997, 0.011, 21.943], [6.738, 0.007, 23.525], [6.613, 5.322, 20.082], [2.529, -0.016, 19.825], [8.028, 8.757, 23.893], [2.534, 3.56, 19.84], [10.284, 9.156, 16.31], [7.604, -0.083, 19.827], [2.745, 3.494, 21.964], [0.338, 8.754, 23.969], [4.154, 8.753, 22.434], [9.027, 9.41, 13.948], [1.49, 0.002, 23.543], [6.882, 7.436, 14.765], [0.025, 7.007, 22.147], [7.692, 3.526, 19.91], [5.59, 8.756, 23.955], [8.029, 5.26, 23.895], [3.96, 6.87, 18.359], [7.999, 7.004, 21.94], [6.826, 6.448, 17.809], [6.718, 8.67, 19.95], [5.268, 0.006, 22.14], [10.346, 1.675, 18.728], [7.058, 9.14, 13.805], [9.969, 1.896, 16.569], [7.024, 5.966, 13.346], [9.226, 7.024, 18.156], [6.29, 0.186, 18.102], [9.476, 7.071, 15.133], [0.678, 3.53, 16.11], [9.708, 4.904, 16.629], [3.789, 3.44, 15.909], [6.38, 3.501, 18.27], [-0.181, 5.246, 18.663], [5.642, 10.154, 12.668], [1.113, 3.49, 18.071], [9.202, 3.477, 18.68], [6.682, 2.678, 15.093], [3.061, 6.764, 16.592], [1.069, 0.05, 18.359], [2.208, 2.416, 15.518], [3.714, 0.316, 18.205], [8.322, 0.704, 16.267], [4.863, -0.317, 16.694], [3.095, 9.51, 12.702], [4.649, 3.135, 13.925]]}, "run_times": ["melt and quench of 2 cells with the learned potential PET-MAD, 64 runs (166 atoms): 2,075 to 6,027 s each on 4 vCPUs (AMD EPYC, Intel Xeon).", "r²SCAN relaxation, 120 runs (166 atoms): 161 to 1,134 s each on 16 vCPUs (AMD EPYC, Intel Xeon).", "HSE06 single point, 3 runs (166 atoms): 475 to 554 s each on 16 vCPUs (AMD EPYC)."]}